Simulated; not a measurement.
{"material": "amorphous Hf₆₉Nb₂₅Bi₆ oxide", "nominal_atomic_percent": {"Bi": 1.94, "Hf": 22.29, "Nb": 8.08, "O": 67.69}, "how_its_cells_were_made": "The learned potential PET-MAD-S 1.6 cooled 6 melts of about 99 atoms (starting temperature 4200 to 4500 K) at 92 to 98 K/ps, with its pressure corrected to DFT's, to 45% of their starting temperature, and then to 300 K in a few ps. VASP, in r²SCAN+rVV10 without spin, then relaxed each glass's atoms and volume at 0 K. Springs kept the hot anions from pairing. So fast a quench leaves more disorder than a real glass has, and the composition may really crystallise or unmix.", "cell": "Number 6 of 6. One cell's values scatter about the glass's.", "atoms_in_the_cell": {"Bi": 2, "Hf": 22, "Nb": 8, "O": 67}, "structure": {"method": "A learned potential's quench, last relaxed in r²SCAN+rVV10 by our DFT code.", "cubic_cell_side_angstrom": 10.899, "positions_angstrom": {"Bi": [[3.63, 1.62, 3.26], [9.24, 8.22, 1.53]], "Hf": [[0.72, 6.51, 4.2], [5.71, 4.99, 8.3], [6.89, 1.09, 1.94], [9.61, 5.0, 1.76], [6.15, 8.74, 7.4], [6.02, 9.48, 0.02], [3.14, 10.17, 9.67], [0.62, 7.14, 10.07], [0.22, 3.27, 3.77], [5.76, 1.79, 9.11], [6.21, 1.13, 5.81], [9.8, 1.87, 0.49], [0.76, 10.39, 1.3], [2.75, 4.72, 2.0], [3.2, 2.04, 6.99], [2.89, 7.68, 7.66], [6.09, 4.03, 1.22], [0.86, 5.07, 7.11], [7.46, 4.21, 4.4], [8.78, 3.94, 9.29], [10.49, 8.8, 7.03], [5.49, 9.56, 3.87]], "Nb": [[8.5, 10.79, 9.27], [4.32, 6.64, 10.79], [6.18, 6.88, 2.65], [1.8, 10.03, 4.85], [4.17, 6.17, 5.16], [1.61, 2.64, 9.86], [9.63, 0.19, 4.09], [8.57, 6.47, 7.32]], "O": [[6.05, 9.88, 5.77], [10.54, 3.18, 1.81], [7.51, 10.87, 0.21], [10.56, 9.97, 5.33], [7.17, 9.16, 9.23], [4.68, 7.68, 3.56], [10.74, 3.28, 9.87], [2.52, 3.7, 0.09], [10.13, 7.54, 8.66], [7.81, 5.67, 8.97], [2.56, 10.29, 0.65], [8.03, 0.23, 4.87], [9.89, 4.84, 7.81], [1.74, 3.36, 7.84], [5.58, 5.04, 10.38], [1.63, 6.19, 8.59], [2.54, 6.33, 0.39], [5.75, 10.19, 1.91], [4.37, 3.35, 2.12], [8.41, 8.35, 6.82], [2.87, 5.76, 3.77], [0.95, 1.44, 0.36], [7.49, 5.49, 2.15], [9.92, 10.33, 8.22], [6.17, 7.51, 0.79], [10.59, 6.86, 6.12], [7.18, 2.8, 5.69], [1.64, 8.98, 6.62], [0.74, 4.57, 5.18], [4.68, 5.71, 1.68], [9.88, 6.86, 2.97], [7.17, 8.31, 3.3], [0.35, 8.46, 0.74], [2.36, 6.31, 6.15], [1.84, 8.67, 9.21], [8.76, 1.79, 9.59], [4.98, 0.1, 10.07], [4.31, 9.16, 8.2], [4.44, 3.2, 8.56], [2.12, 3.1, 3.18], [6.92, 2.98, 2.78], [10.35, 1.77, 4.74], [0.77, 5.22, 2.53], [2.51, 1.11, 8.95], [4.23, 6.45, 8.88], [1.16, 0.16, 3.26], [10.16, 6.01, 0.13], [9.33, 4.3, 3.75], [1.49, 8.3, 4.02], [4.19, 8.52, 10.67], [6.49, 6.81, 7.42], [5.84, 5.52, 4.14], [4.28, 2.22, 5.25], [5.86, 0.77, 3.79], [2.08, 0.73, 5.97], [6.13, 2.21, 0.33], [4.45, 7.74, 6.17], [9.99, 9.75, 2.68], [8.86, 1.14, 2.26], [4.71, 4.93, 6.44], [7.21, 0.57, 7.98], [8.44, 3.78, 0.41], [3.59, 10.08, 4.29], [4.86, 0.99, 7.4], [6.99, 3.34, 8.53], [8.09, 5.48, 5.89], [10.0, 10.75, 0.01]]}}, "density": {"method": "The volume that VASP's r²SCAN+rVV10 gave after the learned potential's quench.", "known_error": "It was 4% from the measured density (root mean square) in 45 oxide glasses and dense films.", "g_per_cm3": 7.9}, "thermal_conductivity": {"method": "Calculated by the harmonic theory of Allen and Feldman, in r²SCAN+rVV10 without spin, by our plane-wave PAW DFT code. That relaxed the cell's atoms again at its volume, to 0.003 eV/Å, and found its force constants by perturbation theory, at 500 eV and Γ. They were interpolated to 4×4×4 wavevectors, with the long-ranged forces of the Born charges. A mode's diffusivity sums its couplings to the others by the heat flux, and we gave that sum's delta function a Gaussian's standard deviation of 1.1 meV, which is four spacings of the lower half of the modes. The modes have Bose–Einstein statistics, and the structure is frozen at every temperature. Anharmonicity, the long free paths of sound waves, any electrons' heat and a film's interfaces are left out.", "known_error": "It usually reads low, and it failed its check on films. For about 55 bulk oxide glasses at room temperature, it gave a median 0.8 of the measured value, and 0.65 to 1.1 for eight in ten. About a quarter of those were measured as diffusivities, which we multiplied by our own heat capacities. For 19 oxide and nitride films the median was 0.8 too, but that range was 0.5 to 1.6, and it predicted the changes between one laboratory's films no better than assuming none. In–Zn and In–Ga–Zn oxides read 0.45 to 0.75, and no oxide of Hf or Zr could be checked. Other temperatures are nearly unchecked, and the cold values can be much lower still, as Si₃N₄'s was at 100 K.", "at_300_k_w_per_m_k": 0.769, "along_x_y_and_z_at_300_k_w_per_m_k": [0.758, 0.79, 0.761], "by_temperature_w_per_m_k": {"100 K": 0.374, "150 K": 0.518, "200 K": 0.628, "250 K": 0.709, "300 K": 0.769, "400 K": 0.846, "500 K": 0.889, "600 K": 0.916}}, "dielectric_response": {"method": "Perturbation theory in r²SCAN+rVV10 by our DFT code, on a shifted 2×2×2 mesh, with the ions' part from the harmonic modes at Γ. One soft mode can dominate that part in a cell.", "known_error": "These weren't themselves checked against measurements. In 356 oxide cells both constants were a median 2% above those of a method in VASP, whose static constant erred by about 25% against measured oxides. That one was 1.6 to 1.8 times too high for five of nine films with much La or Zr, and only 0.4 to 0.6 of the four highest measured constants, those of Nb₂O₅, SrTa₂O₆, LaLuO₃ and a bismuth borate.", "electronic_dielectric_constant": 4.52, "static_dielectric_constant": 21.3, "mean_born_charges_e": {"Bi": 3.99, "Hf": 5.26, "Nb": 5.78, "O": -2.54}}, "run_times": ["r²SCAN+rVV10 relaxation, perturbation theory with a field and Allen–Feldman sums in our DFT code (99 atoms): 833 s on 16 vCPUs (AMD EPYC)."]}